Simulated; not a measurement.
{"formula": "BiPt4Te8", "space_group": "R-3m", "property": "plasma frequency and Fermi velocity", "method": {"name": "r²SCAN+rVV10", "program": "The DFT code and BoltzTraP2 26.3.1", "known_error": "In our tests on 28 metals, its plasma frequencies missed the measured ones by 13% in the median and were mostly too high, most of all in the magnets Fe and FeSn, at 1.7 and 2.6 times the measured."}, "notes": ["BoltzTraP2 interpolated the bands from 189 irreducible k-points. The sums over the Fermi surface are at 300 K, without spin–orbit coupling. The plasma frequency is Drude's, unscreened. All electrons are taken to have one mean free path λ, which isn't calculated. Correlations that make electrons heavier are left out."], "structure": {"cell": {"a": 8.035, "c": 20.921}, "sites": [["Bi", "3a", 0, 0, 0], ["Pt", "3b", 0, 0, 0.5], ["Pt", "9d", 0.5, 0, 0.5], ["Te", "6c", 0, 0, 0.2334], ["Te", "18h", 0.1663, 0.8337, 0.0998]], "relaxed_in": "r²SCAN+rVV10", "starting_structure": "a calculated one from the Alexandria database"}, "values": {"plasma_frequency_eV": 3.02, "rms_fermi_velocity_1e5_m_per_s": 5.49, "resistivity_times_mean_free_path_1e-16_ohm_m2": 34.1, "lowest_plasma_frequency_eV": 2.81, "highest_plasma_frequency_eV": 3.41, "resistivity_times_mean_free_path_along_best_axis_1e-16_ohm_m2": 28.7, "resistivity_times_mean_free_path_along_worst_axis_1e-16_ohm_m2": 37.7}, "ground_state": {"method": "r²SCAN+rVV10", "program": "dft", "energy_above_hull_meV_per_atom": 128, "magnetic_order": "none"}, "notes_on_the_results": {"notes": ["The plasma frequency is 2.81 eV in the ab plane and 3.41 along c, with a root mean square of 3.02. On their own k-mesh, these sums have 0.35 states per eV and atom at the Fermi level.", "The resistivity times λ is 37.7 × 10⁻¹⁶ Ω m² in the ab plane and 28.7 along c, with a harmonic mean of 34.1."]}, "run_times": {"this_property": ["r²SCAN+rVV10 single point with band energies, 5 runs (13 atoms, 5×5×5 k-mesh): from 17 s (bands at 32 k-points) to 47 s (bands at 320 k-points) on 16 vCPUs (Intel Xeon), summing to 2.4 min.", "BoltzTraP2, band interpolation and Boltzmann transport, 3 runs (13 atoms, 5 bands): from 5 s (189 irreducible k-points) to 7 s (65 irreducible k-points) on 4 vCPUs (Intel Xeon), summing to 18 s.", "Together these used 39 vCPU-minutes."]}}